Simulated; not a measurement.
{"formula": "BaTiS3", "space_group": "P6_3/mmc", "property": "effective masses", "method": {"name": "HSE06 with spin–orbit coupling and without phonons, as the bare bands' conductivity masses, averaged over each edge's carriers at 300 K", "program": "dft"}, "notes": ["The remaining notes are on the crystal's structure and ground state.", "A real form can lie above another if it is made at high pressure or temperature. DFT can also misrank two forms, as r²SCAN puts rutile above anatase, and hcp Co above bcc."], "caution": "Some of these results are doubtful; see the notes after them.", "values": {"electron_mass_mₑ": 0.22, "electron_mass_in_the_lightest_direction_mₑ": 0.19, "electron_mass_in_the_heaviest_direction_mₑ": 0.24, "electron_density_of_states_mass_mₑ": 0.19, "effective_density_of_conduction_states_at_300_K_per_cm3": 2.1e+18, "hole_mass_mₑ": 0.73, "hole_mass_in_the_lightest_direction_mₑ": 0.61, "hole_mass_in_the_heaviest_direction_mₑ": 1.2, "hole_density_of_states_mass_mₑ": 0.76, "effective_density_of_valence_states_at_300_K_per_cm3": 1.7e+19}, "structure": {"cell": {"a": 6.78, "c": 5.844}, "sites": [["Ba", "2c", "1/3", "2/3", 0.25], ["Ti", "2a", 0, 0, 0], ["S", "6h", 0.8351, 0.6702, 0.25]], "relaxed_in": "r²SCAN", "starting_structure": "a calculated one from the Materials Project"}, "ground_state": {"method": "r²SCAN", "program": "dft", "energy_above_hull_meV_per_atom": 13, "magnetic_order": "none"}, "notes_on_the_results": {"notes": ["Electrons at 300 K, from the DFT code's levels in HSE06, with spin–orbit coupling. The sums are on a k-mesh of 32,768 points, which is filled where there are carriers. HSE06's levels were found at 60 distinct points, and give a gap of 0.14 eV. The electrons lie in one valley at Γ.", "Over all their valleys, the conductivity mass is 0.24 mₑ in the ab plane and 0.19 along c, with a harmonic mean of 0.22. The density-of-states mass is 0.19 mₑ, and so the complexity factor is 0.8, which is that mass over the conductivity mass's harmonic mean in all three directions, both unrounded, to the power 3/2. Among the calculated states within 0.1 eV of the edge, the next band lies at least 1.69 eV higher at the same wavevector.", "The least direct gap is only 0.14 eV. Light masses often go nearly as that gap, and then share HSE06's error in it. Their mean at 300 K can be well above the mass at the edge itself.", "Holes at 300 K, from the DFT code's levels in HSE06, with spin–orbit coupling. The sums are on a k-mesh of 3,888 points, which is filled where there are carriers. HSE06's levels were found at 56 distinct points, and give a gap of 0.14 eV. The holes lie in one valley at Γ.", "Over all their valleys, the conductivity mass is 0.61 mₑ in the ab plane and 1.19 along c, with a harmonic mean of 0.73. The density-of-states mass is 0.76 mₑ, and so the complexity factor is 1.1, which is that mass over the conductivity mass's harmonic mean in all three directions, both unrounded, to the power 3/2. Among the calculated states within 0.1 eV of the edge, the next band lies at least 0.07 eV lower at the same wavevector.", "The remaining notes are on the crystal's structure and ground state.", "The crystal lies 13 meV per atom above another structure of this formula, one from Alexandria in space group Cc.", "The ground state's bands, in r²SCAN, touch or overlap only slightly, and that functional can close a real gap."], "on_the_method": {"known_error": "We have no test on so narrow a gap, and in our tests on 15 crystals without moments and with gaps over 1 eV, HSE06's electron masses were typically 10% from the measured ones, while holes' are less sure."}}, "run_times": {"this_property": ["HSE06 single point with band energies, 3 runs (10 atoms, 80 k-points): from 55 s to 61 s (both of those: bands at 3 k-points) on 16 vCPUs, summing to 2.9 min.", "HSE06 single point (10 atoms, 80 k-points): 20 s on 16 vCPUs (AMD EPYC).", "r²SCAN single point with band energies, 2 runs (10 atoms, 36 k-points, bands at 42 k-points): 9 s each on 4 vCPUs (AMD EPYC).", "HSE06+SOC single point with band energies, 17 runs (10 atoms, 36 k-points): from 1.8 min (bands at 1 k-point) to 13 min (bands at 22 k-points) on 16 vCPUs, summing to 92 min.", "Together these used 26 vCPU-hours."]}}